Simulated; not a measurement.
{"formula": "Pd5Cu2Ag", "space_group": "I4/mmm", "property": "orbital make-up of the electronic states", "method": {"name": "r²SCAN, with Löwdin's projections of the states", "program": "our DFT code", "known_error": "In our tests on 61 crystals, our DFT code and VASP agreed within 0.05 eV on a centre and 1 point on a share nine times in ten, but another choice of orbitals often changes a share by 10 to 60% of itself, and typically moves a centre by 0.1 eV, or by 0.3 for an early metal's d and 0.7 for a metal's p."}, "notes": ["Our DFT code projects the states on free atoms' orbitals, made orthogonal by Löwdin's method, and our own script averages over energy, so counts and shares are approximate.", "A shell's centre is the mean energy of the middle 80% of its filled states, over all its element's atoms, and its marks are the means around their 10% and 90% points. Its count includes its share of the bonds, so a formally empty shell has one too.", "Energies are from the Fermi level, and states are counted down to −12 eV. A shell may have gaps between its marks, so its centre is a mean and needn't be a level. Weight in a distant band can pull a mark far out, and the centre too.", "Densities of states are of both spins, and are converged to about 5%, except beside narrow peaks and in dips. Those at the Fermi level are averaged over about 0.1 eV, so beside a steep edge they take in its tail.", "The rest of the states lies in shells that aren't named, such as most elements' outer s, or in no orbital, as between the atoms. Most metals' empty p shells aren't projected on, so their neighbours' counts and shares take in part of that weight."], "structure": {"cell": {"a": 5.426, "c": 7.82}, "sites": [["Pd", "2a", 0, 0, 0], ["Pd", "8f", 0.25, 0.25, 0.25], ["Cu", "4c", 0, 0.5, 0], ["Ag", "2b", 0, 0, 0.5]], "relaxed_in": "r²SCAN", "starting_structure": "a calculated one from the Alexandria database"}, "values": {"filled_shells": {"Pd 4d": {"electrons_per_atom": 9.4, "centre_eV": -2.49, "lower_mark_eV": -4.6, "upper_mark_eV": -0.6}, "Cu 3d": {"electrons_per_atom": 9.8, "centre_eV": -2.06, "lower_mark_eV": -3.6, "upper_mark_eV": -0.9}, "Ag 4d": {"electrons_per_atom": 9.8, "centre_eV": -4.48, "lower_mark_eV": -5.5, "upper_mark_eV": -1.9}}, "states_at_the_fermi_level_per_eV_per_atom": 0.62, "mean_states_per_eV_per_atom_in_ranges_from_the_fermi_level": {"−1.5 to 0 eV": 1.79, "−0.3 to 0 eV": 0.73, "0 to 0.3 eV": 0.56, "0 to 1.5 eV": 0.34}, "shares_at_the_fermi_level_percent": {"Pd 4d": 78, "Cu 3d": 5, "Ag 4d": 1, "the rest": 15}, "states_at_the_fermi_level_per_eV_per_atom_of_its_element": {"Pd 4d": 0.78, "Cu 3d": 0.13, "Ag 4d": 0.065}}, "ground_state": {"method": "r²SCAN", "program": "our DFT code", "energy_above_hull_meV_per_atom": 30, "magnetic_order": "none"}, "notes_on_the_results": {"notes": ["Within 1.5 eV of the Fermi level the density of states, per eV and atom and averaged over about 0.1 eV, is highest (2.61) at −0.65 eV. Within 1.5 eV of the Fermi level it is lowest (0.20) at the upper end of that range."]}, "run_times": {"this_property": ["Our DFT code, r²SCAN single point with density of states (8 atoms, 9×9×9 k-mesh, 17×17×17 k-mesh for the density of states): 19 s on 16 vCPUs (AMD EPYC)."]}}